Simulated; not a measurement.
{"formula": "SrCd(SO4)2", "space_group": "P-3", "property": "relaxed structure and formation energy", "method": {"name": "r²SCAN", "program": "dft", "known_error": "On oxides and halides in our tests, it missed measured formation enthalpies by 0.07 eV per atom and volumes by 1% on average. Its competing phases and elements may have used any of our builds. Put on one zero, their energies agreed within 0.13 meV per atom in nine of ten, but about one magnetic run in fifty ended in another state."}, "notes": ["A learned potential took the relaxation's first steps, and DFT finished it. No distortion of lower symmetry was looked for, except any that an order of spins or orbitals brings, so the crystal may be unstable against one.", "The hull is built from a list of measured and predicted phases of these elements, in the same method. Most of those were relaxed by a learned potential and then loosely by DFT, which in a few left the potential's cell as it was.", "A label such as O1 counts that element's sites, in the structure's order.", "Our list of phases has no other structure of this formula, so none was compared.", "The gap in r²SCAN is typically 20 to 30% too narrow, by our tests."], "structure": {"cell": {"a": 5.024, "c": 7.526}, "sites": [["Sr", "1a", 0, 0, 0], ["Cd", "1b", 0, 0, 0.5], ["S", "2d", "1/3", "2/3", 0.2299], ["O", "2d", "1/3", "2/3", 0.0337], ["O", "6g", 0.089, 0.3615, 0.2919]], "relaxed_in": "r²SCAN", "before_relaxation": {"source": "a calculated one from the Alexandria database", "space_group": "P-3", "cell": {"a": 5.157, "c": 7.602}, "sites": [["Sr", "1a", 0, 0, 0], ["Cd", "1b", 0, 0, 0.5], ["S", "2d", "1/3", "2/3", 0.2275], ["O", "2d", "1/3", "2/3", 0.0321], ["O", "6g", 0.1102, 0.3598, 0.289]]}}, "values": {"formation_energy_eV_per_atom": -1.943, "energy_above_hull_meV_per_atom": 35, "cohesive_energy_eV_per_atom": 4.57, "band_gap_eV": 5.14, "gap_is_direct": false, "least_direct_gap_eV": 5.37, "density_g_per_cm3": 3.96, "volume_Å3_per_atom": 13.71, "magnetic_order": "none", "dimensions_of_bonding": 3, "is_polar": false, "nearest_neighbours_Å": {"S–O": 1.48, "Cd–O": 2.27, "Sr–O": 2.74}, "neighbours": {"Sr": "12 O (6 at 2.74 and 6 at 2.91 Å) [distorted SrO₁₂ cuboctahedron]", "Cd": "6 O at 2.27 Å [CdO₆ octahedron, angles 78 to 102°]", "S": "4 O at 1.48 Å", "O1": "1 S at 1.48 Å and 3 Sr at 2.91 Å", "O2": "1 S at 1.48 Å, 1 Cd at 2.27 Å (S–O–Cd 141°) and 1 Sr at 2.74 Å"}, "shortest_distances_of_other_pairs_Å": {"Sr–Cd": 3.76}, "lowest_mixture_of_other_formulas": [{"formula": "CdSO4", "space_group": "Pmn2_1", "share_of_atoms": 0.5, "formation_energy_eV_per_atom": -1.533, "structure_is_from": "the Materials Project"}, {"formula": "SrSO4", "space_group": "P2_1/c", "share_of_atoms": 0.5, "formation_energy_eV_per_atom": -2.424, "structure_is_by_analogy": true}], "energy_above_that_mixture_meV_per_atom": 35}, "notes_on_the_results": {"notes": ["Through its 12 O, Sr shares faces with 2 Cd, and edges with 6 Sr and 6 S. Through its 6 O, Cd shares faces with 2 Sr, and corners with 6 S. Through its 4 O, S shares edges with 3 Sr, and corners with 3 Cd.", "The formation energy is relative to fcc Sr (ferromagnetic in r²SCAN, unlike the real metal; the moments lower that metal by about 8 meV per Sr atom), hcp Cd, orthorhombic S₈ and O₂ molecules.", "The SrSO₄ in the mixture lies 2 meV per atom below a measured form, which is in space group Pnma (COD 9004483).", "No moments survive from a start with parallel spins.", "The band gap is indirect, from A to Γ. The least direct gap lies at a point near k = (0, 0, 0.09). Here k is in the reciprocal axes of the conventional cell."]}, "run_times": {"relaxation_and_ground_state": ["The learned potential PET-MAD, first guess at the structure, which DFT may not use (12 atoms): 13 s on 4 vCPUs (AMD EPYC).", "r²SCAN single point, 2 runs (12 atoms): 7 s (75 k-points, spin-polarised) and 17 s (288 k-points) on 4 vCPUs (Intel Xeon).", "r²SCAN relaxation (12 atoms, 75 k-points, 6 steps): 14 s on 4 vCPUs (Intel Xeon).", "r²SCAN single point with band energies, 2 runs (12 atoms, 75 k-points): 9 s (bands at 17 k-points) and 10 s (bands at 68 k-points) on 4 vCPUs (Intel Xeon).", "Together these used 4.7 vCPU-minutes."]}}